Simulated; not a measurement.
{"formula": "CuAu12Zn3", "space_group": "P4/mmm", "property": "orbital make-up of the electronic states", "method": {"name": "r²SCAN, with Löwdin's projections of the states", "program": "our DFT code", "known_error": "In our tests on 61 crystals, our DFT code and VASP agreed within 0.05 eV on a centre and 1 point on a share nine times in ten, but another choice of orbitals often changes a share by 10 to 60% of itself, and typically moves a centre by 0.1 eV, or by 0.3 for an early metal's d and 0.7 for a metal's p."}, "notes": ["Our DFT code projects the states on free atoms' orbitals, made orthogonal by Löwdin's method, and our own script averages over energy, so counts and shares are approximate.", "A shell's centre is the mean energy of the middle 80% of its filled states, over all its element's atoms, and its marks are the means around their 10% and 90% points. Its count includes its share of the bonds, so a formally empty shell has one too.", "In our tests against measurement (in arXiv:1505.05245 and arXiv:2007.11150), r²SCAN put the d states of Zn and Cd 1.6 to 3.2 eV too high.", "Energies are from the Fermi level, and states are counted down to −12 eV, or −17 for Zn 3d. A shell may have gaps between its marks, so its centre is a mean and needn't be a level. Weight in a distant band can pull a mark far out, and the centre too.", "Densities of states are of both spins, and are converged to about 5%, except beside narrow peaks and in dips. Those at the Fermi level are averaged over about 0.1 eV, so beside a steep edge they take in its tail.", "These states are calculated without spin–orbit coupling, which would split Au 5d."], "caution": "Some of these results are doubtful; see the notes after them.", "values": {"filled_shells": {"Cu 3d": {"electrons_per_atom": 9.8, "centre_eV": -2.32, "lower_mark_eV": -4.1, "upper_mark_eV": -1.7}, "Au 5d": {"electrons_per_atom": 9.8, "centre_eV": -4.76, "lower_mark_eV": -6.7, "upper_mark_eV": -2.8}, "Zn 3d": {"electrons_per_atom": 10.0, "centre_eV": -7.84, "lower_mark_eV": -8.1, "upper_mark_eV": -6.8}}, "states_at_the_fermi_level_per_eV_per_atom": 0.31, "mean_states_per_eV_per_atom_in_ranges_from_the_fermi_level": {"−1.5 to 0 eV": 0.26, "−0.3 to 0 eV": 0.34, "0 to 0.3 eV": 0.28, "0 to 1.5 eV": 0.27}, "shares_at_the_fermi_level_percent": {"Au 5d": 26, "Cu 3d": 1, "the rest": 72}, "states_at_the_fermi_level_per_eV_per_atom_of_its_element": {"Cu 3d": 0.067, "Au 5d": 0.11, "Zn 3d": 0.003}}, "structure": {"cell": {"a": 4.048, "c": 16.131}, "sites": [["Cu", "1a", 0, 0, 0], ["Au", "1c", 0.5, 0.5, 0], ["Au", "1d", 0.5, 0.5, 0.5], ["Au", "2h", 0.5, 0.5, 0.2486], ["Au", "4i", 0, 0.5, 0.123], ["Au", "4i", 0, 0.5, 0.3741], ["Zn", "1b", 0, 0, 0.5], ["Zn", "2g", 0, 0, 0.2469]], "relaxed_in": "r²SCAN", "starting_structure": "a calculated one from the Alexandria database"}, "ground_state": {"method": "r²SCAN", "program": "our DFT code", "energy_above_hull_meV_per_atom": 22, "magnetic_order": "none"}, "notes_on_the_results": {"notes": ["Within 1.5 eV of the Fermi level the density of states, per eV and atom and averaged over about 0.1 eV, is highest (0.40) at the lower end of that range. Within 1.5 eV of the Fermi level it is lowest (0.17) at −0.80 eV.", "The rest of the states lies in shells that aren't named, such as most elements' outer s, or in no orbital, as between the atoms. At the Fermi level it is so large that the named shells are a poor description. Most metals' empty p shells aren't projected on, so their neighbours' counts and shares take in part of that weight."]}, "run_times": {"this_property": ["Our DFT code, r²SCAN single point with density of states (16 atoms, 243 k-points, 1,024-point k-mesh for the density of states): 76 s on 16 vCPUs (Intel Xeon)."]}}